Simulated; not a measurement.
{"formula": "PHS2", "space_group": "Pna2_1", "property": "effective masses", "method": {"name": "r²SCAN+rVV10 without spin–orbit coupling or phonons, as the bare bands' conductivity masses, averaged over each edge's carriers at 300 K", "program": "The DFT code and BoltzTraP2 26.3.1", "known_error": "In our tests against HSE06 with spin–orbit coupling, r²SCAN's mean masses were 8% off for the electrons of 12 semiconductors and 13% off for the holes of nine, which were mostly too light."}, "notes": ["A carrier's mass is the harmonic mean over directions.", "The distance to the next band is the least at one k-point, among the states within 0.1 eV of the edge.", "Coordinates of k are in the reciprocal axes of the conventional cell.", "The remaining notes are on the crystal's structure and ground state.", "The gap in r²SCAN+rVV10 is typically 20 to 30% too narrow, by our tests."], "caution": "Some of these results are doubtful; see the notes after them.", "values": {"electron_mass_mₑ": 1.6, "electron_masses_by_direction_mₑ": {"along c": 0.86, "along a": 2.5, "along b": 2.8}, "electron_density_of_states_mass_mₑ": 2.0, "effective_density_of_conduction_states_at_300_K_per_cm3": 7e+19, "conduction_bottom_at": "Γ", "distance_to_the_next_conduction_band_eV": 0.36, "hole_mass_mₑ": 2.6, "hole_masses_by_direction_mₑ": {"along a": 1.7, "along b": 2.4, "along c": 6.2}, "hole_density_of_states_mass_mₑ": 6.8, "effective_density_of_valence_states_at_300_K_per_cm3": 4.5e+20, "valence_top_at": "near k = (0.42, 0, 0.2)", "distance_to_the_next_valence_band_eV": 0.0}, "structure": {"cell": {"a": 8.565, "b": 8.41, "c": 4.336}, "sites": [["P", "4a", 0.0914, 0.126, 0], ["H", "4a", 0.121, 0.419, 0.1412], ["S", "4a", 0.0139, 0.3216, 0.2725], ["S", "4a", 0.1324, 0.9351, 0.3114]], "relaxed_in": "r²SCAN+rVV10", "starting_structure": "a calculated one from the Alexandria database"}, "ground_state": {"method": "r²SCAN+rVV10", "program": "dft", "energy_above_hull_meV_per_atom": 27, "magnetic_order": "none"}, "notes_on_the_results": {"notes": ["HSE06 puts the valence top at zone-boundary point k = (0.5, 0, 0), so the holes' masses may differ from these.", "The remaining notes are on the crystal's structure and ground state.", "The crystal's relaxation moved far from the starting structure."]}, "run_times": {"this_property": ["r²SCAN+rVV10 single point with band energies, 6 runs (16 atoms, 32 k-points): from 7 s (bands at 39 k-points) to 27 s (bands at 320 k-points) on 16 vCPUs, summing to 97 s.", "r²SCAN+rVV10 single point with band energies (16 atoms, 32 k-points, bands at 1 k-point): 16 s on 4 vCPUs (Intel Xeon).", "BoltzTraP2, band interpolation and Boltzmann transport (16 atoms, 6 bands, 624 irreducible k-points): 12 s on 4 vCPUs (AMD EPYC).", "Together these used 28 vCPU-minutes."]}}